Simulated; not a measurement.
{"formula": "RbKAuSb", "space_group": "Ama2", "property": "Mössbauer parameters", "of": {"nucleus": "121Sb"}, "method": {"name": "r²SCAN+rVV10", "program": "dft", "known_error": "In our tests its isomer shifts missed 16 measured ones by 0.5 mm/s on average, and its quadrupole couplings missed 83 measured ones of various elements, three of them Sb's, by 10% in the median."}, "notes": ["The parameters are for atoms at rest. Velocities are for the γ ray of 37.13 keV. The coupling is eQVzz, for the ground level's tabulated quadrupole moment Q of −543 mb (Stone, IAEA, INDC(NDS)-0833, 2021).", "The isomer shift is against InSb, from the density at the nucleus by a straight line that is fitted to the measured shifts of 16 sites. In our tests that line put InSb itself at +0.47 mm/s, and not at zero. How well it ranks similar crystals hasn't been tested.", "Spin–orbit coupling is left out, which can move the gradients at and beside Au and Sb. In our tests it moved some heavy elements' by next to nothing, and Bi's in Bi₂Se₃ by over half.", "The remaining notes are on the crystal's structure and ground state.", "The gap in r²SCAN+rVV10 is typically 20 to 30% too narrow, by our tests."], "caution": "The crystal's structure or ground state is in some doubt; see the notes after the results.", "structure": {"cell": {"a": 6.635, "b": 7.874, "c": 10.66}, "sites": [["Rb", "4b", 0.25, 0.1708, 0], ["K", "4b", 0.25, 0.1703, 0.3366], ["Au", "4a", 0, 0, 0.677], ["Sb", "4b", 0.25, 0.2631, 0.6676]], "relaxed_in": "r²SCAN+rVV10", "starting_structure": "a calculated one from the Open Quantum Materials Database"}, "values": {"sites": {"Sb": {"isomer_shift_mm_per_s": 1.01, "quadrupole_coupling_mm_per_s": 6.0, "Vzz_1e21_V_per_m2": -13.7, "asymmetry": 0.0, "Vzz_axis": "along c"}}}, "ground_state": {"method": "r²SCAN+rVV10", "program": "dft", "energy_above_hull_meV_per_atom": 6, "magnetic_order": "none"}, "notes_on_the_results": {"notes": ["By Löwdin's projections, Sb's valence shell holds 1.74 s and 4.41 p electrons, of which the p orbital along the axis of Vzz holds 1.63 electrons, and the two across it 1.39 each on average. These counts move charge from anions to cations, so they compare only between sites with like neighbours, and to about 0.03 electron. In our tests such counts followed large changes of a gradient, but not always those of about 10%. In a few test crystals an s electron was worth about −19 mm/s of shift, and a p electron +1.", "The remaining notes are on the crystal's structure and ground state.", "The crystal lies 6 meV per atom above another structure of this formula, one from OQMD in space group P2_1/m."]}, "run_times": {"this_property": ["r²SCAN+rVV10 single point with electric field gradients (8 atoms, 144 k-points): 28 s on 4 vCPUs (Intel Xeon).", "r²SCAN+rVV10 single point (8 atoms, 144 k-points): 49 s on 4 vCPUs (Intel Xeon).", "Together these used 5.1 vCPU-minutes."]}}